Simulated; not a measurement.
{"material": "amorphous SiO₂/largely crystalline HfO₂ with an oxide layer of 50% Al and 50% Na", "family": "dipole layers between amorphous silica and largely crystalline hafnia", "design": {"dopant": "Na", "codopant": "Al", "share": 50}, "added_cations_1e14_per_cm2": {"Al": 3.63, "Na": 3.63}, "method": "Learned potentials made this structure. NEP89 quenched the two films, and PET-MAD relaxed them, and then, with every mass set to 25 u, melted the middle of the stack at 5000 K, held it at 3200 K for 4.5 ps, cooled it to 1400 K in 9 ps and then to 100 K, and relaxed it. r²SCAN at 500 eV (PAW, Γ point, dipole correction) then relaxed it for up to 12 steps, towards 0.12 eV/Å. Atoms tagged 0 stayed where the potentials put them, and those tagged 2 moved as one body. The undoped stacks' and crystalline oxides' values were calculated beforehand in the DFT code, with the same PAW files. A threshold shift is the vacuum step of a blank, which is the same stack with a layer of HfO₂, less this stack's.", "check_against_measurements": "This method missed its check: for six elements, differences between mean shifts were 0.32 V off, where 0.25 was allowed and predicting no change gives 0.44. That supports a large change's direction, and not its size. The other quantities are unchecked. Measured with Al alone, in other stacks: +40 mV for each 10¹⁴/cm² (Suarez-Segovia et al., IEEE Electron Device Letters), and +0.12 V for 0.56 nm of its oxide (Zheng et al., IEEE Transactions on Electron Devices, 2022). No measured shift was compared for Na.", "limits": "There is no silicon channel, gate metal or fixed charge, and the layer was put at the interface by hand. The potentials have no explicit long-range electrostatics. PET-MAD's energies favour large dipoles more than r²SCAN's do, so it probably exaggerates differences between layers. The slab's free faces can set its gap. The melt's height is fixed by an assumed volume for each oxide, which the added thickness mostly repeats.", "note": "This is one small glass. Its step scatters from glass to glass by 0.6 to 1.2 V, depending on the layer, so only the mean of many is a prediction. A state's shares are as the DFT code divides it among the atoms, and another division would give other shares.", "zero_of_the_shifts": "The blank only adds HfO₂ to HfO₂, which should shift nothing, yet its vacuum step lies 0.26 ± 0.05 V from that of the stack with no layer, for an unknown cause. So the zero of these shifts is unsure by about that much, and those from the blank were mostly more negative than the measured ones.", "threshold_shift_of_all_cells_V": {"mean": -0.811, "standard_error": 0.077, "cells": 125, "mean_from_the_stack_with_no_layer": -0.545}, "r2SCAN": {"vacuum_step_hafnia_less_silica_eV": -0.872, "slab_gap_eV": 4.491, "highest_filled_state_shares": {"O": 0.95, "Si": 0.03, "Hf": 0.0, "Na": 0.01, "Al": 0.0}, "lowest_empty_state_shares": {"O": 0.46, "Si": 0.04, "Hf": 0.47, "Na": 0.02, "Al": 0.01}, "threshold_shift_V": -0.687, "largest_force_left_eV_per_angstrom": 0.108, "dopants": {"Al": {"effective_coordination_number": 4.08, "oxygen_bond_angstrom": 1.787, "share_of_its_oxygens_on_Si": 0.43, "share_of_its_oxygens_on_Hf": 0.64}, "Na": {"effective_coordination_number": 3.63, "oxygen_bond_angstrom": 2.355, "share_of_its_oxygens_on_Si": 0.87, "share_of_its_oxygens_on_Hf": 0.4}}, "Si_O_Si_bridges": 40, "oxygens_on_one_Si": 16, "O_O_bonds": 0}, "structure_from_the_learned_potentials": {"cell_angstrom": [10.5, 10.5, 28.0], "elements": "O O Si O O O O Si Si O O Si O O O Si O O Si Si Si O O Si O O O Si O O Si Si O O O O O Si Si O O O Si Si O O Si O O Si O O O O O O O O O Si O Si Si O O O O Si Si O O Si O Hf O Hf O Hf Hf O O Hf Hf O O O O Hf O O O O O O O Hf O Hf O Hf O Hf O O Hf O O Hf O O O Hf O Hf O O O O O Hf O O O Hf O O O O Hf Hf O Hf Hf Hf O O O Hf O O O O O Hf Na O O Na O O O O Na Al O Al Al Al Na O", "tags": "0111010001010011100100100000110011000100101011101110101000011010111101111122111211212222112221121111121221112222222211111211121212211212222112221111111111111111", "positions_angstrom": [[2.293, 9.936, 6.998], [6.493, 0.406, 10.543], [5.231, 9.226, 14.123], [2.658, 5.6, 10.472], [10.026, 10.475, 7.203], [0.628, 6.128, 14.402], [7.614, 9.796, 5.894], [3.198, 8.731, 6.403], [0.568, 2.601, 8.471], [5.978, 9.829, 12.819], [9.346, 1.275, 5.106], [5.956, 0.773, 12.072], [1.461, 1.271, 8.478], [9.196, 4.045, 5.237], [4.434, 2.715, 15.098], [7.1, 6.236, 9.374], [6.191, 9.577, 15.444], [6.15, 9.936, 8.05], [1.002, 10.329, 7.897], [0.34, 4.804, 13.502], [3.392, 6.002, 7.279], [3.493, 7.612, 7.556], [0.499, 5.378, 11.956], [0.441, 7.893, 5.603], [5.853, 1.203, 6.088], [0.282, 7.858, 7.245], [1.754, 5.787, 7.346], [6.083, 5.442, 6.545], [9.259, 4.376, 13.668], [4.48, 1.432, 11.948], [0.398, 6.431, 8.055], [9.341, 2.633, 6.026], [7.03, 4.972, 10.286], [3.657, 3.039, 10.262], [2.081, 8.043, 5.331], [0.166, 2.857, 6.929], [4.703, 9.292, 5.922], [2.923, 4.248, 9.526], [6.062, 10.117, 6.433], [10.09, 9.16, 5.022], [1.709, 1.944, 11.217], [6.029, 2.026, 8.549], [3.87, 4.042, 15.811], [9.2, 10.286, 5.798], [1.026, 9.324, 9.182], [1.443, 3.838, 8.994], [1.35, 9.454, 10.778], [9.614, 5.577, 7.459], [0.03, 10.399, 11.212], [3.244, 1.322, 10.81], [10.025, 2.265, 9.722], [6.267, 6.156, 7.988], [4.932, 7.674, 14.056], [4.55, 5.86, 6.078], [2.681, 10.214, 11.193], [10.116, 6.56, 5.091], [7.469, 5.895, 5.772], [5.995, 3.833, 6.549], [8.076, 2.392, 7.006], [5.621, 0.577, 9.148], [4.06, 0.65, 9.463], [9.087, 5.544, 5.883], [0.132, 1.567, 11.172], [3.85, 4.76, 8.249], [1.391, 7.916, 11.388], [3.643, 5.371, 14.98], [7.848, 7.54, 9.677], [1.279, 6.356, 10.927], [6.465, 2.39, 7.031], [9.658, 2.18, 12.272], [0.294, 6.425, 9.628], [0.994, 7.201, 15.571], [6.373, 7.156, 18.985], [8.189, 0.362, 18.755], [4.659, 0.546, 20.969], [8.151, 1.807, 22.548], [1.329, 9.762, 17.098], [1.162, 6.333, 18.917], [5.481, 1.103, 15.646], [6.397, 2.958, 22.977], [2.976, 7.195, 19.01], [6.596, 8.358, 17.293], [9.897, 4.393, 21.445], [10.154, 2.976, 15.804], [4.659, 5.795, 20.963], [9.904, 0.517, 22.922], [1.148, 0.551, 20.964], [4.653, 7.055, 22.545], [9.089, 0.595, 14.566], [8.222, 9.669, 17.127], [9.907, 8.208, 22.975], [8.155, 8.523, 21.161], [4.656, 8.522, 21.156], [6.377, 9.839, 19.152], [7.874, 7.004, 16.96], [4.652, 1.808, 22.548], [9.855, 1.009, 17.57], [6.63, 3.371, 17.618], [6.123, 1.325, 17.549], [8.549, 2.383, 14.048], [4.019, 2.307, 18.759], [1.149, 1.808, 22.546], [1.08, 6.313, 16.918], [1.148, 3.275, 21.155], [1.15, 7.058, 22.541], [2.874, 10.048, 19.348], [2.772, 4.697, 19.175], [9.808, 3.102, 17.768], [6.408, 0.517, 22.919], [4.651, 3.269, 21.153], [2.901, 5.766, 22.907], [9.904, 9.645, 21.448], [8.147, 5.801, 20.964], [2.9, 4.388, 21.442], [8.149, 3.274, 21.157], [1.143, 5.798, 20.961], [3.985, 10.232, 14.477], [6.384, 4.573, 19.247], [4.829, 7.279, 16.889], [9.974, 10.143, 16.004], [2.443, 3.443, 16.465], [2.901, 8.205, 22.973], [8.122, 2.377, 18.678], [4.572, 0.482, 18.805], [10.063, 4.598, 19.191], [6.402, 5.766, 22.921], [2.441, 8.034, 15.368], [6.401, 8.207, 22.978], [4.596, 6.117, 18.745], [6.407, 9.641, 21.45], [8.159, 0.55, 20.966], [1.063, 0.297, 18.782], [8.257, 6.053, 18.763], [6.4, 4.392, 21.447], [1.435, 0.82, 15.203], [9.899, 2.959, 22.975], [2.901, 0.516, 22.915], [8.153, 7.055, 22.549], [2.9, 2.957, 22.973], [4.814, 4.444, 17.129], [9.874, 9.914, 19.418], [1.154, 8.525, 21.151], [9.898, 5.767, 22.917], [2.904, 9.641, 21.448], [5.492, 3.752, 11.412], [3.948, 0.201, 16.872], [10.286, 8.262, 15.447], [8.747, 5.881, 15.316], [9.859, 7.168, 19.03], [1.18, 2.329, 18.504], [6.878, 1.832, 12.888], [1.37, 3.62, 13.832], [9.024, 4.172, 11.028], [1.289, 2.574, 15.221], [8.271, 4.5, 17.274], [2.667, 3.215, 18.264], [3.965, 7.03, 15.346], [2.624, 10.068, 15.779], [8.429, 9.478, 10.375], [7.095, 2.557, 15.593]]}, "structure_after_r2SCAN": {"cell_angstrom": [10.5, 10.5, 28.0], "elements": "O O Si O O O O Si Si O O Si O O O Si O O Si Si Si O O Si O O O Si O O Si Si O O O O O Si Si O O O Si Si O O Si O O Si O O O O O O O O O Si O Si Si O O O O Si Si O O Si O Hf O Hf O Hf Hf O O Hf Hf O O O O Hf O O O O O O O Hf O Hf O Hf O Hf O O Hf O O Hf O O O Hf O Hf O O O O O Hf O O O Hf O O O O Hf Hf O Hf Hf Hf O O O Hf O O O O O Hf Na O O Na O O O O Na Al O Al Al Al Na O", "tags": "0111010001010011100100100000110011000100101011101110101000011010111101111122111211212222112221121111121221112222222211111211121212211212222112221111111111111111", "positions_angstrom": [[2.293, 9.936, 6.998], [6.498, 0.42, 10.523], [5.177, 9.314, 14.083], [2.655, 5.627, 10.44], [10.026, 10.475, 7.203], [0.619, 6.22, 14.331], [7.614, 9.796, 5.894], [3.198, 8.731, 6.403], [0.568, 2.601, 8.471], [5.982, 9.888, 12.804], [9.346, 1.275, 5.106], [5.96, 0.814, 12.039], [1.461, 1.271, 8.478], [9.196, 4.045, 5.237], [4.372, 2.815, 15.024], [7.078, 6.231, 9.387], [6.117, 9.676, 15.415], [6.15, 9.936, 8.05], [1.002, 10.329, 7.897], [0.317, 4.878, 13.463], [3.392, 6.002, 7.279], [3.493, 7.612, 7.556], [0.489, 5.416, 11.915], [0.441, 7.893, 5.603], [5.853, 1.203, 6.088], [0.282, 7.858, 7.245], [1.754, 5.787, 7.346], [6.083, 5.442, 6.545], [9.232, 4.47, 13.608], [4.476, 1.453, 11.92], [0.398, 6.431, 8.055], [9.341, 2.633, 6.026], [7.03, 4.946, 10.27], [3.641, 3.043, 10.241], [2.081, 8.043, 5.331], [0.166, 2.857, 6.929], [4.703, 9.292, 5.922], [2.911, 4.259, 9.519], [6.062, 10.117, 6.433], [10.09, 9.16, 5.022], [1.702, 1.961, 11.2], [6.029, 2.026, 8.549], [3.804, 4.138, 15.743], [9.2, 10.286, 5.798], [1.024, 9.332, 9.183], [1.43, 3.848, 8.99], [1.343, 9.48, 10.776], [9.614, 5.577, 7.459], [0.024, 10.423, 11.205], [3.236, 1.337, 10.794], [10.016, 2.266, 9.707], [6.267, 6.156, 7.988], [4.871, 7.768, 14.009], [4.55, 5.86, 6.078], [2.676, 10.238, 11.188], [10.116, 6.56, 5.091], [7.469, 5.895, 5.772], [5.995, 3.833, 6.549], [8.076, 2.392, 7.006], [5.616, 0.578, 9.14], [4.055, 0.65, 9.452], [9.087, 5.544, 5.883], [0.125, 1.593, 11.163], [3.85, 4.76, 8.249], [1.401, 7.944, 11.381], [3.58, 5.474, 14.924], [7.802, 7.545, 9.709], [1.285, 6.39, 10.91], [6.465, 2.39, 7.031], [9.658, 2.229, 12.253], [0.29, 6.457, 9.621], [0.95, 7.296, 15.504], [6.318, 7.261, 18.937], [8.133, 0.483, 18.685], [4.596, 0.664, 20.89], [8.088, 1.926, 22.469], [1.253, 9.865, 17.037], [1.109, 6.461, 18.852], [5.41, 1.201, 15.587], [6.334, 3.077, 22.898], [2.926, 7.308, 18.938], [6.533, 8.464, 17.256], [9.834, 4.512, 21.367], [10.104, 3.061, 15.718], [4.595, 5.914, 20.885], [9.84, 0.635, 22.843], [1.084, 0.669, 20.886], [4.59, 7.173, 22.466], [9.038, 0.686, 14.522], [8.156, 9.779, 17.064], [9.843, 8.327, 22.896], [8.091, 8.642, 21.083], [4.592, 8.641, 21.078], [6.316, 9.955, 19.068], [7.819, 7.127, 16.902], [4.588, 1.926, 22.469], [9.789, 1.126, 17.494], [6.582, 3.492, 17.519], [6.02, 1.472, 17.484], [8.524, 2.474, 14.006], [3.892, 2.391, 18.712], [1.085, 1.927, 22.468], [1.031, 6.41, 16.851], [1.084, 3.393, 21.076], [1.087, 7.177, 22.463], [2.798, 10.157, 19.276], [2.706, 4.811, 19.097], [9.741, 3.22, 17.68], [6.344, 0.636, 22.841], [4.587, 3.388, 21.074], [2.837, 5.884, 22.828], [9.84, 9.764, 21.37], [8.083, 5.919, 20.886], [2.836, 4.507, 21.364], [8.085, 3.392, 21.078], [1.079, 5.917, 20.883], [3.93, 10.323, 14.405], [6.323, 4.673, 19.163], [4.779, 7.365, 16.829], [9.899, 10.217, 15.959], [2.383, 3.536, 16.397], [2.838, 8.324, 22.894], [8.062, 2.496, 18.586], [4.492, 0.59, 18.733], [9.982, 4.714, 19.115], [6.338, 5.884, 22.842], [2.39, 8.137, 15.317], [6.338, 8.326, 22.9], [4.543, 6.219, 18.68], [6.343, 9.759, 21.372], [8.095, 0.669, 20.888], [0.999, 0.43, 18.71], [8.209, 6.162, 18.686], [6.336, 4.511, 21.369], [1.386, 0.905, 15.132], [9.835, 3.078, 22.896], [2.838, 0.635, 22.837], [8.089, 7.174, 22.47], [2.836, 3.076, 22.894], [4.748, 4.533, 17.057], [9.815, 10.038, 19.339], [1.09, 8.644, 21.072], [9.834, 5.885, 22.838], [2.841, 9.76, 21.369], [5.509, 3.714, 11.396], [3.875, 0.286, 16.804], [10.23, 8.342, 15.371], [8.7, 6.05, 15.218], [9.803, 7.284, 18.962], [1.097, 2.461, 18.428], [6.862, 1.907, 12.825], [1.348, 3.695, 13.781], [9.043, 4.215, 11.0], [1.242, 2.647, 15.158], [8.218, 4.619, 17.17], [2.585, 3.333, 18.192], [3.908, 7.127, 15.298], [2.556, 10.153, 15.712], [8.416, 9.49, 10.362], [7.037, 2.64, 15.517]]}, "run_times": ["melt and quench of 2 cells with the learned potential PET-MAD, 64 runs (160 atoms): 2,497 to 6,176 s each on 4 vCPUs (AMD EPYC, Intel Xeon).", "r²SCAN relaxation, 125 runs (160 atoms): 102 to 936 s each on 16 vCPUs (AMD EPYC, Intel Xeon).", "HSE06 single point, 4 runs (160 atoms): 386 to 855 s each on 16 vCPUs (AMD EPYC, Intel Xeon)."]}